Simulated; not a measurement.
{"formula": "ZrSe3", "space_group": "P2_1/m", "property": "quasiparticle band gap", "method": {"name": "G₀W₀ from r²SCAN, without phonons or spin–orbit coupling, but for the values that name the coupling", "program": "dft", "known_error": "In our tests on nine chalcogenides, nitrides and silicides of early transition metals, G₀W₀ from r²SCAN missed the measured gap by 0.15 eV on average, and was usually too wide."}, "notes": ["For the gap with spin–orbit coupling, each band edge is moved as the coupling moves it in r²SCAN.", "The DFT code gives the quasiparticle levels, and our own scripts extrapolate them in plane waves and k-points and interpolate them onto a denser mesh of k-points.", "Coordinates of k are in the reciprocal axes of the conventional cell."], "structure": {"cell": {"a": 5.438, "b": 3.762, "c": 9.494, "beta": 97.56}, "sites": [["Zr", "2e", 0.2144, 0.25, 0.3435], ["Se", "2e", 0.0445, 0.25, 0.8267], ["Se", "2e", 0.6141, 0.25, 0.8326], ["Se", "2e", 0.737, 0.25, 0.4456]], "relaxed_in": "r²SCAN+rVV10", "starting_structure": "a measured one from the Crystallography Open Database"}, "values": {"band_gap_eV": 1.3, "gap_type": "indirect", "valence_top_at": "Γ", "conduction_bottom_at": "zone-boundary point k = (0.5, 0, 0)", "least_direct_gap_eV": 1.56, "least_direct_gap_at": "zone-boundary point k = (0, 0, 0.5)", "numerical_error_eV": 0.06, "quasiparticle_weight_at_valence_top": 0.77, "quasiparticle_weight_at_conduction_bottom": 0.77, "gap_between_the_same_states_in_r²SCAN_eV": 0.63, "gap_between_the_same_states_with_bare_exchange_eV": 5.7, "band_gap_with_spin_orbit_eV": 1.22, "least_direct_gap_with_spin_orbit_eV": 1.46}, "measured": ["Measured: band gap 1.1 eV (single crystal, 295 K, optical absorption).", "Measured: optical gap 1.25 eV (ZrSe3 type)."], "ground_state": {"method": "r²SCAN+rVV10", "program": "dft", "energy_above_hull_meV_per_atom": 0, "band_gap_eV": 0.61, "magnetic_order": "none"}, "notes_on_the_results": {"notes": ["G₀W₀ starts from r²SCAN without rVV10, whose gap on this structure is 0.62 eV.", "On 72 k-points, with the screening and the empty bands cut off at 100 eV, G₀W₀'s gap is an unconverged 1.21 eV. Extrapolating the mesh, from 40 and 72 points, changes that by −0.01 eV. Extrapolating the basis, by runs with harder PAW files and cutoffs of up to 260 eV on a coarser mesh, and by a remainder that is fitted to higher cutoffs in small cells, changes it by +0.10 eV. The numerical error is about ±0.06 eV, mostly from the basis."]}, "run_times": {"this_property": ["G₀W₀@r²SCAN quasiparticle energies with their ground state, 3 runs (8 atoms): from 4.1 min (40 k-points, 497 bands, 100 eV screening cutoff) to 12 min (72 k-points, 497 bands, 100 eV screening cutoff) on 16 vCPUs, summing to 24 min.", "G₀W₀@r²SCAN quasiparticle energies with their ground state, 3 runs (8 atoms, 4 k-points): from 29 s (497 bands, 100 eV screening cutoff) to 3.9 min (987 bands, 165 eV screening cutoff) on 4 vCPUs (AMD EPYC), summing to 5.2 min.", "r²SCAN+rVV10 single point with band energies, 2 runs (8 atoms, 120 k-points): 15 s (bands at 1 k-point) and 16 s (bands at 35 k-points) on 4 vCPUs (AMD EPYC).", "r²SCAN single point, 2 runs (8 atoms): 4 s (48 k-points) and 11 s (210 k-points) on 4 vCPUs (AMD EPYC).", "r²SCAN single point with band energies (8 atoms, 120 k-points, bands at 191 k-points): 12 s on 16 vCPUs (Intel Xeon).", "r²SCAN single point with band energies, 4 runs (8 atoms, 120 k-points): from 8 s (bands at 11 k-points) to 12 s (bands at 19 k-points) on 4 vCPUs (AMD EPYC), summing to 40 s.", "r²SCAN+SOC single point with band energies (8 atoms, 80 k-points, with a search for the band edges): 1.7 min on 16 vCPUs (AMD EPYC).", "Together these used 7.4 vCPU-hours."]}}